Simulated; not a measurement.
{"formula": "C10H8Br4N2Pt", "space_group": "Pc", "property": "effective masses", "method": {"name": "r²SCAN+rVV10 without spin–orbit coupling or phonons, as the bare bands' conductivity masses, averaged over each edge's carriers at 300 K", "program": "The DFT code and BoltzTraP2 26.3.1"}, "notes": ["A carrier's mass is the harmonic mean over directions.", "The distance to the next band is the least at one k-point, among the states within 0.1 eV of the edge.", "A density-of-states mass gives the effective density of states at 300 K, and can lie under the conductivity mass where a band isn't parabolic.", "Spin–orbit coupling on its heavy atoms can change the masses markedly.", "Values are capped at 50 mₑ. A heavier mass is only rough, and the interpolation's noise can make it far too light.", "Coordinates of k are in the reciprocal axes of the conventional cell.", "The remaining notes are on the crystal's structure and ground state.", "In a crystal of molecules, the gap in r²SCAN+rVV10 was typically 35 to 45% narrower than by G₀W₀ in our tests."], "caution": "Some of these results are doubtful; see the notes after them.", "values": {"electron_mass_mₑ": 7.2, "electron_masses_by_direction_mₑ": {"at 9° from c": 4.5, "along b": 7.8, "at 9° from the normal to the bc plane": 16}, "electron_density_of_states_mass_mₑ": 4.5, "effective_density_of_conduction_states_at_300_K_per_cm3": 2.4e+20, "conduction_bottom_at": "zone-boundary point k = (0, 0.5, 0)", "distance_to_the_next_conduction_band_eV": 0.0, "hole_mass_mₑ": 3.8, "hole_masses_by_direction_mₑ": {"along c": 1.7, "along b": 5.2, "normal to the bc plane": "over 50"}, "hole_density_of_states_mass_mₑ": 5.0, "effective_density_of_valence_states_at_300_K_per_cm3": 2.8e+20, "valence_top_at": "Γ", "distance_to_the_next_valence_band_eV": 0.02}, "structure": {"cell": {"a": 8.271, "b": 6.841, "c": 13.307, "beta": 114.57}, "sites": [["N", "2a", 0, 0.0296, 0], ["N", "2a", 0.0031, 0.3629, 0.1012], ["H", "2a", 0.1138, 0.3743, 0.4048], ["H", "2a", 0.1228, 0.2272, 0.7498], ["H", "2a", 0.4196, 0.2393, 0.5205], ["H", "2a", 0.4243, 0.3512, 0.7782], ["H", "2a", 0.4454, 0.0683, 0.1212], ["H", "2a", 0.4473, 0.3346, 0.1936], ["H", "2a", 0.8505, 0.1905, 0.3976], ["H", "2a", 0.8565, 0.4183, 0.6306], ["Pt", "2a", 0.7925, 0.1954, -0.0004], ["C", "2a", 0.1329, 0.2388, 0.4504], ["C", "2a", 0.1394, 0.3633, 0.7137], ["C", "2a", 0.1628, 0.1053, 0.0626], ["C", "2a", 0.1645, 0.2897, 0.1176], ["C", "2a", 0.3004, 0.1648, 0.5144], ["C", "2a", 0.3056, 0.4331, 0.7298], ["C", "2a", 0.3155, 0.0088, 0.0712], ["C", "2a", 0.3185, 0.391, 0.182], ["C", "2a", 0.9841, 0.1381, 0.4453], ["C", "2a", 0.9895, 0.4684, 0.6479], ["Br", "2a", 0.5548, 0.0202, 0.3755], ["Br", "2a", 0.5612, 0.4082, 0.0115], ["Br", "2a", 0.7921, 0.3794, 0.8374], ["Br", "2a", 0.8045, 0.0117, 0.1629]], "relaxed_in": "r²SCAN+rVV10", "starting_structure": "a measured one from the Crystallography Open Database"}, "ground_state": {"method": "r²SCAN+rVV10", "program": "dft", "energy_above_hull_meV_per_atom": 223, "magnetic_order": "none"}, "notes_on_the_results": {"notes": ["Holes, whose edge lies at Γ: 1.68 mₑ along c, 5.15 along b and 140 normal to the bc plane, with a harmonic mean of 3.76. Their density-of-states mass, with all bands and valleys, is 5.02 mₑ. At the edge's own wavevector, the next band lies 0.16 eV lower. Among the states within 0.1 eV of the edge, that vertical distance falls to about 0.02 eV.", "HSE06 puts the valence top at zone-boundary point k = (0.5, 0, 0), so the holes' masses may differ from these."], "on_the_method": {"known_error": "We have no test on crystals of molecules or on bands as narrow as its electrons' and holes', whose masses depend strongly on the functional, and whose real carriers often hop as small polarons."}}, "run_times": {"this_property": ["r²SCAN+rVV10 single point with band energies, 5 runs (50 atoms, 18 k-points): from 20 s (bands at 28 k-points) to 3.5 min (bands at 320 k-points) on 16 vCPUs (Intel Xeon), summing to 9.9 min.", "BoltzTraP2, band interpolation and Boltzmann transport (50 atoms, 16 bands, 403 irreducible k-points): 6 s on 4 vCPUs (AMD EPYC).", "Together these used 2.6 vCPU-hours."]}}